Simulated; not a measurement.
{"formula": "Nb4WMo5", "space_group": "P4/mmm", "property": "relaxed structure and formation energy", "method": {"name": "r²SCAN", "program": "dft", "known_error": "On alloys and other crystals with few anions or none in our tests, it missed measured formation enthalpies by 0.05 eV per atom and volumes by 1.5% on average. Its competing phases and elements may have used any of our builds. Put on one zero, their energies agreed within 0.13 meV per atom in nine of ten, but about one magnetic run in fifty ended in another state."}, "notes": ["A learned potential took the relaxation's first steps, and DFT finished it. No distortion of lower symmetry was looked for, except any that an order of spins or orbitals brings, so the crystal may be unstable against one.", "The values with spin–orbit coupling rest on a further run, with no atom moved. All the others leave it out.", "The hull is built from a list of measured and predicted phases of these elements, in the same method. Most of those were relaxed by a learned potential and then loosely by DFT, which in a few left the potential's cell as it was.", "In our tests the cohesive energies of 22 transition metals missed by 0.4 eV per atom on average, and a compound carries its elements' errors in proportion.", "The states at the Fermi level are averaged over about 0.1 eV.", "A label such as Nb1 counts that element's sites, in the structure's order.", "The formation energy is relative to bcc Nb, bcc W and bcc Mo.", "Our list of phases has no other structure of this formula, so none was compared."], "structure": {"cell": {"a": 3.205, "c": 16.051}, "sites": [["Nb", "2g", 0, 0, 0.1986], ["Nb", "2g", 0, 0, 0.3994], ["W", "1a", 0, 0, 0], ["Mo", "1d", 0.5, 0.5, 0.5], ["Mo", "2h", 0.5, 0.5, 0.0968], ["Mo", "2h", 0.5, 0.5, 0.2984]], "relaxed_in": "r²SCAN", "before_relaxation": {"source": "a calculated one from the Alexandria database", "space_group": "P4/mmm", "cell": {"a": 3.221, "c": 16.093}, "sites": [["Nb", "2g", 0, 0, 0.1987], ["Nb", "2g", 0, 0, 0.3995], ["W", "1a", 0, 0, 0], ["Mo", "1d", 0.5, 0.5, 0.5], ["Mo", "2h", 0.5, 0.5, 0.0969], ["Mo", "2h", 0.5, 0.5, 0.2986]]}}, "values": {"formation_energy_eV_per_atom": -0.115, "energy_above_hull_meV_per_atom": 9, "cohesive_energy_eV_per_atom": 6.3, "band_gap_eV": 0.0, "states_at_fermi_level_per_eV_per_atom": 0.55, "unenhanced_sommerfeld_coefficient_mJ_per_K2_per_mol_of_atoms": 1.3, "density_g_per_cm3": 10.42, "volume_Å3_per_atom": 16.49, "magnetic_order": "none", "formation_energy_with_spin_orbit_eV_per_atom": -0.113, "band_gap_with_spin_orbit_eV": 0.0, "states_at_fermi_level_with_spin_orbit_per_eV_per_atom": 0.55, "dimensions_of_bonding": 3, "is_polar": false, "nearest_neighbours_Å": {"W–Mo": 2.75, "Nb–Mo": 2.78}, "neighbours": {"Nb1": "8 Mo (4 at 2.78 and 4 at 2.79 Å), 1 W at 3.19 Å and 5 Nb (4 at 3.21 and 1 at 3.22 Å)", "Nb2": "8 Mo (4 at 2.78 and 4 at 2.79 Å) and 6 Nb (4 at 3.21, 1 at 3.22 and 1 at 3.23 Å)", "W": "8 Mo at 2.75 Å, 2 Nb at 3.19 Å and 4 W at 3.21 Å", "Mo1": "8 Nb at 2.78 Å and 6 Mo (4 at 3.21 and 2 at 3.24 Å)", "Mo2": "4 W at 2.75 Å, 4 Nb at 2.79 Å and 6 Mo (1 at 3.11, 4 at 3.21 and 1 at 3.24 Å)", "Mo3": "8 Nb (4 at 2.78 and 4 at 2.79 Å) and 6 Mo (4 at 3.21 and 2 at 3.24 Å)"}, "lowest_mixture_of_other_formulas": [{"formula": "Nb4Mo5", "space_group": "P-3m1", "share_of_atoms": 0.6, "formation_energy_eV_per_atom": -0.133, "structure_is_by_analogy": true}, {"formula": "Nb3W2Mo3", "space_group": "Immm", "share_of_atoms": 0.267, "formation_energy_eV_per_atom": -0.117, "structure_is_by_analogy": true}, {"formula": "NbWMo2", "space_group": "Fm-3m", "share_of_atoms": 0.133, "formation_energy_eV_per_atom": -0.107, "structure_is_from": "OQMD"}], "energy_above_that_mixture_meV_per_atom": 9}, "notes_on_the_results": {"notes": ["The relaxed crystal is itself among the listed phases, one from Alexandria.", "No lower state came from starting with parallel spins."]}, "run_times": {"relaxation_and_ground_state": ["The learned potential PET-MAD, first guess at the structure, which DFT may not use (10 atoms): 12 s on 4 vCPUs (AMD EPYC).", "r²SCAN single point, 5 runs (10 atoms): from 11 s (50 k-points, spin-polarised) to 19 s (256 k-points, spin-polarised, light settings) on 4 vCPUs (AMD EPYC), summing to 75 s.", "r²SCAN relaxation (10 atoms, 256 k-points, 6 steps): 11 s on 16 vCPUs (AMD EPYC).", "r²SCAN single point with band energies (10 atoms, 288 k-points, bands at 145 k-points): 10 s on 16 vCPUs (AMD EPYC).", "r²SCAN single point with density of states (10 atoms, 162 k-points, 1,296-point k-mesh for the density of states): 23 s on 4 vCPUs (AMD EPYC).", "r²SCAN+SOC single point with density of states (10 atoms, 162 k-points, 1,296-point k-mesh for the density of states): 27 s on 16 vCPUs (AMD EPYC).", "Together these used 20 vCPU-minutes."]}}